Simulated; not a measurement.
{"formula": "Li2TaNbO6", "space_group": "R3", "property": "barrier to an ion's migration", "of": {"ion": "Li", "charge": 1, "mechanism": "interstitial", "path": "the easiest"}, "method": {"name": "r²SCAN in a supercell, on paths from nudged elastic bands in the learned potential PET-MAD", "program": "The DFT code, with UPET 0.3.1 and ASE 3.30 for the paths", "known_error": "For insulators' own interstitials we have compared only four barriers with measurements, and plain r²SCAN was 0.2 to 0.4 eV too low for F in three fluorites, and 0.06 for Ag in AgBr."}, "notes": ["The barrier is the least energy, above the lowest form of one isolated interstitial, at which the hops that were found join into an endless path. The energy to make the interstitial, its binding to other defects, and zero-point motion are left out.", "The supercell has 80 atoms and repeats every 10.3 Å, with the crystal's lattice held. The interstitial is made by adding Li⁺, against a uniform background charge, so no polaron goes with it.", "The potential's own values, the hops' lengths, the neighbours at the saddle and the size corrections come from structures that the learned potential PET-MAD relaxed and DFT didn't. The potential was trained on r²SCAN, and has no notion of charge.", "Each energy has its own size correction, for the strain between the defect and its periodic copies, which the potential finds in a cell of 320 atoms.", "Fixed settings of the search for hops, unless a run says otherwise: BFGS relaxes the defect's forms to 0.015 eV/Å or for 150 steps, whichever comes first. A band starts with 5 to 9 images between its ends, and has springs of 1 eV/Å² and the improved tangent. FIRE moves it to 0.3 eV/Å or for 25 steps, and then, with its top image climbing and looser limits for the others, to 0.04 eV/Å or for 80 steps. A band that passes a resting place is split there. A top image that hasn't settled is then moved on its own, by BFGS. A hop is given up if its ends relax to other places, if over 0.12 eV/Å is left on its top image, or if an atom jumps over 2.2 Å between images. In a larger cell BFGS relaxes each form and saddle to 0.01 eV/Å or for 110 steps, with a saddle kept from moving along its band. Any band still running 120 minutes into the search is stopped, and so is any relaxation at 180 minutes.", "Fixed settings of DFT's correction of a hop: it takes up to 10 quasi-Newton steps, which start from the potential's force constants and move no atom over 0.2 Å. They end once the next is predicted to change the energy by under 0.02 eV, or 0.06 after the last that is allowed, and that change is added. A saddle whose first forces reach 0.15 eV/Å (rms) is also tested by a step off it, if any step is left.", "The values leave out spin–orbit coupling.", "The remaining notes are on the crystal's structure and ground state.", "In a wide-gap oxide of Ti, V, Nb, Ta, Mo or W, the gap in r²SCAN is typically 0 to 15% below the measured edge of absorption, by our tests."], "caution": "Some of these results are doubtful; see the notes after them.", "structure": {"cell": {"a": 5.136, "c": 13.84}, "sites": [["Li", "3a", 0, 0, 0], ["Li", "3a", 0, 0, 0.4965], ["Ta", "3a", 0, 0, 0.7152], ["Nb", "3a", 0, 0, 0.2159], ["O", "9b", 0.0456, 0.3437, 0.7814], ["O", "9b", 0.0466, 0.7029, 0.2817]], "relaxed_in": "r²SCAN", "starting_structure": "an ordered model of a disordered alloy, made by putting other elements into a structure from the Materials Project or the Crystallography Open Database and relaxing it with the learned potential PET-OMat"}, "values": {"barrier_eV": 0.79, "path_crosses_the_crystal": "in the ab plane", "hops_calculated_in_DFT": [{"between": "form A and form B", "atoms_move_by_Å": [3.04, 1.6], "saddle_above_the_lowest_form_eV": 0.79}, {"between": "form A and form B", "atoms_move_by_Å": [3.04, 1.64], "saddle_above_the_lowest_form_eV": 0.81}], "energy_above_the_lowest_form_eV": {"form A": 0.0, "form B": 0.02}, "neighbours_of_the_ion_that_moves_farthest": {"at_the_limiting_saddle": "2 O at 1.73 to 1.76 Å, 3 more O at 2.05 to 2.48 Å and 2 Nb at 2.57 to 2.78 Å", "nearest_other_atom_there": "Li at 2.46 Å", "nearest_O_there_had_they_not_moved": "1.46 to 1.59 Å"}, "size_correction_in_the_barrier_eV": 0.0, "by_the_learned_potential_alone": {"barrier_eV": 0.75, "energies_along_the_limiting_hop_without_size_correction_eV": [0.0, 0.17, 0.47, 0.76, 0.63, 0.27, 0.02], "limiting_hop_bows_by_Å": 0.1}}, "ground_state": {"method": "r²SCAN", "program": "dft", "energy_above_hull_meV_per_atom": 2, "magnetic_order": "none"}, "notes_on_the_results": {"notes": ["As the potential relaxes it, without DFT, the interstitial can rest in several forms. Form A is at (0.00, 0.00, 0.88), with 6 O at 2.03 to 2.12 Å and 1 Ta at 2.50 Å. Form B, which is 0.01 eV higher, is at (0.33, 0.67, 0.05), with 6 O at 2.02 to 2.10 Å and 1 Nb at 2.49 Å.", "For the lowest interstitial, the limiting saddle, the other form and the other saddle, DFT's energy is that of a structure which the potential relaxed and DFT didn't, since DFT's forces on it were already small.", "On the potential's interstitial and saddle, r²SCAN found forces of 0.06 eV/Å (rms), so small that the energy to be gained by relaxing was only estimated.", "Joining hops into one network in all three directions takes 0.81 eV, by a calculation that rests partly on structures which only the potential relaxed.", "In the supercell the potential has 0.76 eV for the saddle that limits its own easiest path, and on the same structures, with no atom moved, a second potential, PET-OMat, has 0.85 eV.", "The search follows a limited number of forms and hops, and can miss a lower path. Of 8 candidate hops, 6 were followed to a saddle, and 1 of those proved to be several hops in a row."]}, "run_times": {"this_property": ["The learned potential PET-MAD, relaxations and nudged elastic bands for an interstitial's hops (81 atoms, at least 6 paths, minima and saddles relaxed again with 321 atoms): 8.4 min on 16 vCPUs (Intel Xeon).", "The learned potential PET-MAD, finite-difference Hessian to precondition DFT's steps, 4 runs (81 atoms): 55 to 65 s each on 4 vCPUs (Intel Xeon), summing to 4.0 min.", "r²SCAN single point, 4 runs (81 atoms, 1 k-point, charged cell): 11 to 13 s each on 4 vCPUs (AMD EPYC), summing to 48 s.", "Together these used 2.6 vCPU-hours."]}}